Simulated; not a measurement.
{"formula": "Y5IrSe4", "space_group": "I4/mmm", "property": "band gap", "method": {"name": "HSE06, without phonons or spin–orbit coupling, but for the values that name the coupling", "program": "dft", "known_error": "In our tests HSE06 closed several narrow gaps, of up to 0.3 eV, and an optical one of 0.75 eV. A zero can also be false where the real crystal has a lower symmetry."}, "notes": ["The calculation keeps the crystal's symmetry, so it could miss a gap that needs orbitals or charges to order, or atoms to pair."], "structure": {"cell": {"a": 4.06, "c": 29.19}, "sites": [["Y", "2a", 0, 0, 0], ["Y", "4e", 0, 0, 0.2063], ["Y", "4e", 0, 0, 0.4089], ["Ir", "2b", 0, 0, 0.5], ["Se", "4e", 0, 0, 0.105], ["Se", "4e", 0, 0, 0.3057]], "relaxed_in": "r²SCAN", "starting_structure": "a calculated one from the Alexandria database"}, "values": {"band_gap_eV": 0.0, "band_gap_with_spin_orbit_eV": 0.0}, "ground_state": {"method": "r²SCAN", "program": "dft", "energy_above_hull_meV_per_atom": 67, "band_gap_eV": 0.0, "band_gap_with_spin_orbit_eV": 0.0, "magnetic_order": "none"}, "notes_on_the_results": {"notes": ["When HSE06 is made self-consistent with spin–orbit coupling, there is still no gap."]}, "run_times": {"this_property": ["HSE06 single point with band energies (10 atoms, 81 k-points, bands at 9 k-points): 35 s on 16 vCPUs (AMD EPYC).", "HSE06 single point (10 atoms, 81 k-points): 26 s on 16 vCPUs (AMD EPYC).", "r²SCAN+SOC single point with band energies (10 atoms, 128 k-points, with a search for the band edges over many further k-points): 69 s on 16 vCPUs (Intel Xeon).", "HSE06+SOC single point with band energies (10 atoms, 81 k-points, bands at 1 k-point): 2.4 min on 32 vCPUs (AMD EPYC).", "Together these used 1.8 vCPU-hours."]}}